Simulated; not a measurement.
{"formula": "KNaCaSn", "space_group": "F-43m", "property": "band gap", "method": {"name": "HSE06, without phonons or spin–orbit coupling, but for the values that name the coupling", "program": "dft", "known_error": "In our tests on 150 semiconductors to which it gave 1 to 4 eV, HSE06 missed the measured gap by 0.3 eV on average, and was up to about 1 eV too narrow in ionic ones."}, "notes": ["The change that spin–orbit coupling makes to the gap is from HSE06 made self-consistent with it.", "In our tests on 16 gaps under 4 eV, HSE06 with the coupling was 0.2 eV narrower than measured on average, and it can be 1 eV narrower in an ionic crystal."], "values": {"band_gap_eV": 1.1, "gap_type": "indirect", "valence_top_at": "Γ", "conduction_bottom_at": "X", "least_direct_gap_eV": 1.48, "least_direct_gap_at": "Γ", "band_gap_with_spin_orbit_eV": 0.99, "least_direct_gap_with_spin_orbit_eV": 1.38}, "structure": {"cell": {"a": 7.883}, "sites": [["K", "4a", 0, 0, 0], ["Na", "4c", 0.25, 0.25, 0.25], ["Ca", "4d", 0.75, 0.75, 0.75], ["Sn", "4b", 0.5, 0.5, 0.5]], "relaxed_in": "r²SCAN", "starting_structure": "a calculated one from the Alexandria database"}, "ground_state": {"method": "r²SCAN", "program": "dft", "energy_above_hull_meV_per_atom": 41, "band_gap_eV": 1.03, "band_gap_with_spin_orbit_eV": 0.93, "magnetic_order": "none"}, "run_times": {"this_property": ["HSE06 single point with band energies, 2 runs (4 atoms): 7 s (3×3×3 k-mesh, bands at 2 k-points) and 17 s (5×5×5 k-mesh, bands at 4 k-points) on 16 vCPUs (Intel Xeon).", "HSE06+SOC single point with band energies (4 atoms, 3×3×3 k-mesh, bands at 2 k-points): 25 s on 16 vCPUs (Intel Xeon).", "Together these used 13 vCPU-minutes."]}}